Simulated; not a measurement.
{"formula": "Ba2MgMoO6", "space_group": "Fm-3m", "property": "point defect", "of": {"defect": "K on Ba's site"}, "method": {"name": "DD-RSH-CAM supercell at one k-point, with the atoms held where r²SCAN left them after a search in PBEsol, and corrected for its size", "program": "VASP 6.6.1, with our DFT code for the band gap and the permittivities, and pydefect 0.10.1 for the correction", "known_error": "Four deep acceptors' levels were 0.4 to 1.2 eV deeper than measured."}, "notes": ["Charges from +1 to −1 were calculated, in a supercell of 60 atoms whose images lie 9.9 Å apart. There, at one mean-value k-point, away from Γ, VASP relaxed ten defect structures with PBEsol, and then, with r²SCAN, the best at each charge that the defect held. A relaxation stops, often at its first step in the second functional, once it is predicted to gain under 4 meV more in the first or 8 meV in the second, and that gain is counted. One that runs out of steps may have up to 50 meV left. The size correction (after Kumagai and Oba) uses a static permittivity of 23.", "VASP then ran DD-RSH-CAM on three of the defect's structures and on the perfect cell, with the atoms held. Those are the states that were stable in r²SCAN or might become so, and the hybrid hasn't tested any other charge. The valence-band top is the perfect cell's highest level, moved by r²SCAN's step from its k-point to the true top, and the gap of 4.5 eV is DD-RSH-CAM's by our DFT code. DD-RSH-CAM's share of exact exchange falls from 100% at short range to 22% at long range, which is the inverse of the crystal's electronic permittivity, and is half way between at 0.3 Å. Where a band edge is made of d levels whose shell isn't full, DD-RSH-CAM's gap can be far too wide: by 1 to 3 eV in the monoxides from MnO to NiO (Liu et al., 2020, J. Phys.: Condens. Matter 32, 015502). In our tests it is 0.7 eV too wide in TiO₂, whose shell is empty, and in LiCoO₂, whose cobalt has no moment, it is 6.5 eV where HSE06 gives 4.2.", "This K has no valence electron left to give once the defect's charge is −1, so at +1 the further holes are on the host's atoms. Only the nearest neighbours are listed, so longer bonds may be left out.", "The remaining notes are on the crystal's structure and ground state.", "The gap in r²SCAN is typically 20 to 30% too narrow, by our tests."], "caution": "Some of these results are doubtful; see the notes after them.", "structure": {"cell": {"a": 8.098}, "sites": [["Ba", "8c", 0.25, 0.25, 0.25], ["Mg", "4a", 0, 0, 0], ["Mo", "4b", 0.5, 0.5, 0.5], ["O", "24e", 0.2618, 0, 0]], "relaxed_in": "r²SCAN", "starting_structure": "a calculated one from the Materials Cloud three-dimensional crystals database, as copied in the data set Massive Atomic Diversity"}, "values": {"host_band_gap_eV": 4.49, "stable_charges": [1, 0, -1], "transition_levels": [{"charges": "+1/0", "above_valence_band_eV": 1.2, "below_conduction_band_eV": 3.3}, {"charges": "0/-1", "above_valence_band_eV": 1.72, "below_conduction_band_eV": 2.77}]}, "ground_state": {"method": "r²SCAN", "program": "our DFT code", "energy_above_hull_meV_per_atom": 0, "magnetic_order": "none"}, "notes_on_the_results": {"notes": ["As the Fermi level rises through the gap, the defect's charge goes from +1 to 0, then −1. (+1/0) lies 1.20 eV above the valence-band top and 3.30 eV below the conduction-band bottom. (0/−1) lies 1.72 eV above the valence-band top and 2.77 eV below the conduction-band bottom.", "Counting from the valence-band top, the study from r²SCAN's energies, in HSE06's gap of 3.5 eV, has (+1/0) unsettled at 0.13 eV; (0/−1) at 0.75 eV. That puts (0/−1) 2.70 eV below HSE06's conduction-band bottom. That study's energy at a charge of 0 isn't plain r²SCAN's, whose self-interaction tends to spread a carrier. The trapped hole's energy is taken from its orbital, as calculated in the same structure without that carrier.", "At a charge of −1, it has 12 O at 2.89 Å, 4 Mg at 3.49 Å and 4 Mo at 3.48 Å, where Ba had 12 O at 2.86 Å, 4 Mg at 3.51 Å and 4 Mo at 3.51 Å. At a charge of 0, with one unpaired electron and 75% of the atoms' spin on one O, it has 12 O at 2.85 to 2.91 Å, 3 Mo at 3.47 Å and 1 Mg at 3.47 Å, where Ba had 12 O at 2.86 Å, 1 Mg at 3.51 Å and 3 Mo at 3.51 Å. At a charge of +1, it has 11 O at 2.51 to 3.00 Å, where Ba had 12 O at 2.86 Å (of which 1 O is now 3.13 Å away), and one O atom has moved 1.1 Å off its site, and two O have formed a bond of 1.52 Å.", "At a charge of 0, DD-RSH-CAM leaves a force of 1.2 eV/Å, net of any in the perfect cell, on an atom, so that state might gain up to some tenths of an eV by relaxing. With self-interaction taken out, the study in r²SCAN traps a hole 0.75 eV from the valence-band top, at a charge of 0. Methods can differ by half an eV or more on such a carrier, even on one structure.", "In the study in r²SCAN, the last hole at a charge of +1 is bound hardly more deeply, if at all, than one that traps itself in the perfect crystal, which gains 0.47 eV with its self-interaction avoided. So it may belong or pass to the host, and that charge may not be stable."]}, "run_times": {"this_property": ["Our DFT code, r²SCAN DFPT permittivity and Born charges with their ground state (10 atoms, 5×5×5 k-mesh, further k-points of its own for the field's response): 12 s on 4 vCPUs (AMD EPYC).", "Our DFT code, RPA@r²SCAN dielectric matrix at one q-point with its ground state (10 atoms, 4 k-points, 1,192 empty bands, 150 eV screening cutoff): 12 s on 16 vCPUs (Intel Xeon).", "Our DFT code, DD-RSH-CAM single point (10 atoms, 4×4×4 k-mesh): 18 s on 16 vCPUs (Intel Xeon).", "Our DFT code, r²SCAN single point (10 atoms, 4×4×4 k-mesh): 5 s on 4 vCPUs (AMD EPYC).", "Our DFT code, HSE06 single point (10 atoms, 4×4×4 k-mesh): 8 s on 16 vCPUs (AMD EPYC).", "Our DFT code, r²SCAN single point with band energies (10 atoms, 5×5×5 k-mesh, bands at 4 k-points): 6 s on 4 vCPUs (Intel Xeon).", "Our DFT code, r²SCAN DFPT Γ-point phonons, permittivity and Born charges with their ground state (10 atoms, 5×5×5 k-mesh, further k-points of its own for the field's response): 22 s on 16 vCPUs (Intel Xeon).", "pydefect, finite-size charge corrections, 15 runs: 2 s each on 4 vCPUs, summing to 30 s.", "Its runs, timed or not, include those on the perfect crystal, and the semilocal search for the defect's structures."]}}